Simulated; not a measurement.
{"reaction": "GeH3(NCO) → GeH2 + HNCO", "what": "Reductive elimination of H–NCO from (isocyanato)germane, in the gas", "ligands": {"NCO": "isocyanato"}, "about": "Each species is calculated as one uncharged molecule in vacuum, in its lowest form found, whatever its form in a real solid, liquid or vapour. Molecules are chosen to fill series, and some have never been made.", "series": ["Reductive elimination of H–NCO from MH3(NCO), in the gas", "Reductive elimination of H–X from GeH3X, in the gas"], "method": {"program": "The DFT code, in Gaussian basis sets, with all electrons and scalar relativity (X2C).", "structures": "Shapes, conformers and spins were searched with the learned potential OrbMol-v2. The lowest few of each spin were then relaxed in PBE0-D3(BJ), which also gave the harmonic vibrations. That used x2c-TZVPPall on C and H, and the energies' basis on other atoms.", "energies": "Single points on those structures, each with a search for lower electronic states, in x2c-TZVPPall (quadruple zeta from K on) with added diffuse functions, and with no counterpoise correction. Open shells are unrestricted, and so is a singlet where that lowers it. Each species has the spin that is lowest in ωB97M-V, which is the main method. ωB97M(2) is a double hybrid.", "CCSD(T)": "On restricted Hartree–Fock orbitals, in x2c-TZVPPall, plus MP2's change on going to x2c-QZVPPall with added diffuse functions. Hf to Hg instead have cc-pwCVTZ-PP and cc-pwCVQZ-PP, with core potentials. The valence is correlated, with any shells just under it, and the rest is frozen. It isn't extrapolated to a complete basis.", "thermal_terms": "An ideal gas at 1 bar, of rigid rotors with PBE0-D3(BJ)'s unscaled harmonic vibrations. The entropy of modes under about 100 cm⁻¹ is damped by Grimme's formula. Only one conformer counts, so entropies and free energies of floppy molecules are rough. All the methods share these terms, and the spin–orbit shift.", "charges_and_bond_orders": "Intrinsic charges and spin populations come from the DFT code's own form of intrinsic atomic orbitals, and bond orders are Wiberg–Mayer indices in similar orbitals.", "spin_orbit_coupling": "Only degenerate radicals' first-order lowering is counted, from their PBE0 orbitals, or for a free atom from the DFT code's built-in PBE atom."}, "check_against_measurements": "This reaction counts as unchecked, as the check had too few cases like it. On 16 measured enthalpies of reductive elimination (of H2, CH4, SiH4 or a halogen, mostly from groups 13 and 14), ωB97M-V is off by a mean of 11 kJ/mol (3.7%), and passes the marks that were set beforehand.", "check_of_the_search": "Of 139 random reactions that were searched again, with 2.5 times the effort and other random starts, 0 of 263 species and 2 of 32 saddles came out over 4 kJ/mol lower. The largest fall in a barrier was 41 kJ/mol (13%). The reaction enthalpies moved by a mean of 0.1 kJ/mol (0.04%). That leaves out 1 whose repeat hadn't ended.", "products_less_reactants": {"enthalpy_at_298_K_kJ_per_mol": {"ωB97M-V": 177.2, "PBE0-D3(BJ)": 189.1, "r²SCAN-D4": 196.4, "ωB97M(2)": 190.8, "CCSD(T)": 184.9}, "agreement": "The 5 values agree on its sign. They span 19 kJ/mol, or 11% of ωB97M-V's.", "its_parts_kJ_per_mol": {"ωB97M-V electronic energy": 184.8, "spin–orbit shift": 0.0, "PBE0-D3(BJ) zero-point energy": -11.8, "heating to 298 K": 4.2}, "PBE0-D3(BJ)_entropy_at_298_K_J_per_mol_K": 141, "ωB97M-V_Gibbs_energy_at_1_bar_kJ_per_mol": {"298 K": 135, "500 K": 105, "700 K": 75}, "D3(BJ)_dispersion's_part_of_PBE0's_value_kJ_per_mol": 5.0}, "barrier": {"path": "One step, in the reactant's spin, in which a hydrogen moves from the centre to the ligand, which leaves. No other mechanism was searched, and one may be faster.", "search": "It's the lowest found in 16 tries with the learned potential OrbMol-v2, refined in PBE0-D3(BJ). It was followed downhill to both sides in PBE0-D3(BJ) too.", "check_against_measurements": "This reaction counts as unchecked, as the check had too few cases like it. A check on 9 measured activation energies (of β-hydride elimination from alkyls of B, Al and Ga, and of the decay of SiH4, Si2H6 and GeH4) missed its marks, as only 5 gave a saddle in PBE0. With ωB97M-V added for such saddles, 9 of the same cases give one, and ωB97M-V is off by a mean of 10 kJ/mol (6.3%), and most on Si2H6, whose saddle lies under its products. Its changes between like molecules are 83% off, and too few are clear for a verdict.", "from_the_separate_reactants_to_the_saddle_without_tunnelling": {"enthalpy_at_298_K_kJ_per_mol": {"ωB97M-V": 248.6, "PBE0-D3(BJ)": 235.4, "r²SCAN-D4": 226.2, "ωB97M(2)": 255.8, "CCSD(T)": 250.9}, "agreement": "The 5 values agree on its sign. They span 30 kJ/mol, or 12% of ωB97M-V's.", "its_parts_kJ_per_mol": {"ωB97M-V electronic energy": 259.3, "spin–orbit shift": 0.0, "PBE0-D3(BJ) zero-point energy": -10.3, "heating to 298 K": -0.4}, "PBE0-D3(BJ)_entropy_at_298_K_J_per_mol_K": 1, "ωB97M-V_Gibbs_energy_at_1_bar_kJ_per_mol": {"298 K": 248, "500 K": 247, "700 K": 247}, "D3(BJ)_dispersion's_part_of_PBE0's_value_kJ_per_mol": -0.1}, "saddle_in_PBE0-D3(BJ)": {"imaginary_wavenumber_cm⁻¹": 1343, "breaking": [{"bond": "Ge–H", "length_Å": 1.643, "order": 0.6}, {"bond": "Ge–N", "length_Å": 2.122, "order": 0.58}], "forming": [{"bond": "N–H", "length_Å": 1.363, "order": 0.32}], "moving_hydrogen's_intrinsic_charge_e": 0.21, "centre's_intrinsic_charge_e": 0.32, "atoms_Å": "Ge 0.000 0.000 0.000; H -1.471 -0.096 -0.726; H 0.141 -0.258 1.514; H 1.202 -0.689 -0.671; O -3.307 -2.266 0.762; C -2.402 -1.849 0.160; N -1.471 -1.442 -0.508"}}, "rates": {"method": "Transition-state theory for this one path, with no tunnelling or recrossing. It's capped where the step or its reverse would outrun the collisions of hard spheres 5 Å across. It's the forward rate alone, in the high-pressure limit, so a small molecule at a reactor's pressure can be far slower, and a surface far faster. The rates aren't checked against measurements, and an error of 10 kJ/mol changes one 8-fold at 300 °C. The methods share their entropies, whose error can be tenfold too, and isn't in the spread.", "200 °C": {"log10_of_the_rate_per_s": {"ωB97M-V": -14.3, "PBE0-D3(BJ)": -12.9, "r²SCAN-D4": -11.9, "ωB97M(2)": -15.1, "CCSD(T)": -14.6}, "spread_across_methods_in_powers_of_ten": 3.3, "in_ωB97M-V": {"set_by": "the saddle", "ΔH_kJ_per_mol": 248, "log10_of_the_prefactor_of_exp(−ΔH/RT)_per_s": 13.1}}, "300 °C": {"log10_of_the_rate_per_s": {"ωB97M-V": -9.4, "PBE0-D3(BJ)": -8.2, "r²SCAN-D4": -7.4, "ωB97M(2)": -10.1, "CCSD(T)": -9.7}, "spread_across_methods_in_powers_of_ten": 2.7, "in_ωB97M-V": {"set_by": "the saddle", "ΔH_kJ_per_mol": 248, "log10_of_the_prefactor_of_exp(−ΔH/RT)_per_s": 13.2}}, "400 °C": {"log10_of_the_rate_per_s": {"ωB97M-V": -6.0, "PBE0-D3(BJ)": -5.0, "r²SCAN-D4": -4.3, "ωB97M(2)": -6.5, "CCSD(T)": -6.2}, "spread_across_methods_in_powers_of_ten": 2.3, "in_ωB97M-V": {"set_by": "the saddle", "ΔH_kJ_per_mol": 248, "log10_of_the_prefactor_of_exp(−ΔH/RT)_per_s": 13.2}}}, "species": [{"species": "GeH3(NCO)", "name": "(isocyanato)germane", "formula": "CH3GeNO", "spin": "singlet", "starts_relaxed": {"by the learned potential": 24, "by DFT, until clearly higher": 4}, "in_PBE0-D3(BJ)": {"bonds_to_the_centre": [{"ligand": "H", "count": 3, "distances_Å": {"Ge–H": 1.525}, "bond_order": 0.95, "relaxed_force_constant_N_per_m": 273, "ligand's_intrinsic_charge_e": -0.09}, {"ligand": "NCO", "count": 1, "distances_Å": {"Ge–N": 1.831}, "bond_order": 0.8, "relaxed_force_constant_N_per_m": 305, "ligand's_intrinsic_charge_e": -0.44}], "angles_degrees": {"H–Ge–H": [112], "H–Ge–N": [106, 108]}, "centre's_charge_e": {"intrinsic": 0.69, "Bader": 1.65}, "dipole_moment_D": 2.98, "highest_filled_level_eV": -8.4, "orbital_gap_eV": 7.87, "zero_point_energy_kJ_per_mol": 96.8, "entropy_at_298_K_J_per_mol_K": 318, "strongest_harmonic_infrared_bands_[cm⁻¹,km/mol]": [[495, 73], [863, 169], [2164, 95], [2187, 218], [2374, 1370]], "atoms_Å": "Ge 0.000 0.000 0.000; H -0.722 1.189 -0.626; H 0.314 0.236 1.470; H 1.247 -0.384 -0.783; O -3.274 -2.146 -0.730; C -2.217 -1.767 -0.413; N -1.115 -1.451 -0.063"}}, {"species": "GeH2", "name": "germylene", "formula": "H2Ge", "spin": "singlet", "spins_tried": ["singlet", "triplet"], "starts_relaxed": {"by the learned potential": 18, "by DFT, until clearly higher": 6}, "in_PBE0-D3(BJ)": {"bonds_to_the_centre": [{"ligand": "H", "count": 2, "distances_Å": {"Ge–H": 1.589}, "bond_order": 0.99, "relaxed_force_constant_N_per_m": 214, "ligand's_intrinsic_charge_e": -0.1}], "angles_degrees": {"H–Ge–H": [91]}, "centre's_charge_e": {"intrinsic": 0.2, "Bader": 0.81}, "dipole_moment_D": 0.24, "highest_filled_level_eV": -6.96, "orbital_gap_eV": 3.93, "zero_point_energy_kJ_per_mol": 28.4, "entropy_at_298_K_J_per_mol_K": 220, "strongest_harmonic_infrared_bands_[cm⁻¹,km/mol]": [[932, 56], [1906, 318], [1917, 357]], "atoms_Å": "Ge 0.000 0.000 0.000; H 1.074 0.072 -1.170; H 0.936 -0.985 0.825"}}, {"species": "HNCO", "name": "isocyanic acid", "formula": "CHNO", "smiles": "N=C=O", "spin": "singlet"}], "run_times": ["search over shapes, conformers and spins, with the learned potential OrbMol-v2, 3 runs (3 to 7 atoms): 16 to 37 s each on 4 vCPUs (AMD EPYC).", "PBE0-D3(BJ) relaxations and vibrations, in the DFT code, 3 runs (3 to 7 atoms): 26 to 207 s each on 4 vCPUs (AMD EPYC).", "single points in four functionals, with PBE0's charges and bond orders, in the DFT code, 4 runs (3 to 7 atoms): 13 to 61 s each on 4 vCPUs (AMD EPYC).", "CCSD(T) in a triple-zeta basis, and MP2 in a quadruple-zeta one, in the DFT code, 2 runs (7 atoms): 20 to 24 s each on 8 vCPUs (AMD EPYC).", "CCSD(T) in a triple-zeta basis, and MP2 in a quadruple-zeta one, in the DFT code, 2 runs (3 to 4 atoms): 5 to 8 s each on 4 vCPUs (AMD EPYC).", "search for the saddle point, with the learned potential OrbMol-v2 (7 atoms): 106 s on 4 vCPUs (AMD EPYC).", "PBE0-D3(BJ) saddle search and vibrations, in the DFT code (7 atoms): 199 s on 4 vCPUs (AMD EPYC)."]}